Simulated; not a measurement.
{"formula": "Rb4Au2BiSb", "space_group": "Amm2", "property": "spin–orbit splittings at the band edges", "method": {"name": "r²SCAN with spin–orbit coupling", "program": "dft", "known_error": "In our tests on 11 semiconductors with no atom heavier than tellurium, r²SCAN's split-off energies were typically 5% under the measured ones (in Carrier and Wei, arXiv:cond-mat/0403409), while its gaps are usually too narrow, and its spin splittings have had only one test against measurement (Sakano et al., arXiv:1205.3005)."}, "notes": ["The bands, and so the gap, were made self-consistent with spin–orbit coupling, with no atom moved.", "Coordinates of k are in the reciprocal axes of the conventional cell.", "The remaining notes are on the crystal's structure and ground state.", "With spin–orbit coupling a gap in r²SCAN+rVV10 is usually too narrow, so it needn't be nearer the real one than the gap without."], "caution": "The crystal's structure or ground state is in some doubt; see the notes after the results.", "values": {"r²SCAN_gap_without_the_coupling_eV": 1.41, "r²SCAN_gap_with_the_coupling_eV": 1.28, "valence_top_at": "near k = (0.12, 0, 0)", "conduction_bottom_at": "Γ", "valence_spin_splitting_meV": 34, "valence_spin_splitting_coefficient_α_eV_Å": 0.16, "conduction_spin_splitting_meV": 0, "conduction_spin_splitting_coefficient_α_eV_Å": 0.12}, "structure": {"cell": {"a": 6.856, "b": 10.987, "c": 7.934}, "sites": [["Rb", "4d", 0, 0.1659, 0], ["Rb", "4e", 0.5, 0.1692, 0.3545], ["Au", "4c", 0.2572, 0, 0.6833], ["Bi", "2a", 0, 0, 0.4189], ["Sb", "2b", 0.5, 0, 0.944]], "relaxed_in": "r²SCAN+rVV10", "starting_structure": "a calculated one from the Open Quantum Materials Database"}, "ground_state": {"method": "r²SCAN+rVV10", "program": "dft", "energy_above_hull_meV_per_atom": 0, "magnetic_order": "none"}, "notes_on_the_results": {"notes": ["Without the coupling, neither edge is a threefold level that lies clear of the other bands, so no split-off energy is given.", "Spins at the valence edge: the band's two branches lie 34 meV apart. The edge lies 0.115 Å⁻¹ from Γ, where time reversal makes them meet, and 14 meV higher than the band there. Near Γ they part by 2αk, with a linear coefficient α of 0.16 eV Å along [1 0 0], 0.10 along [0 1 0], and next to nothing at right angles to both. The spins circle round the point at right angles to k, in Rashba's pattern. Their component along any one axis makes up at most 69% of their squared length, with each direction of k weighted by its splitting squared. Rashba's pattern makes up 96% of the spins' squared length, with the same weights.", "Spins at the conduction edge: the band's two branches lie within 1 meV of each other. Near Γ they part by 2αk, with a linear coefficient α of 0.12 eV Å across [0 0 1] and next to nothing along it. The spins turn the opposite way to k as k goes round the point, in Dresselhaus's pattern. Their component along any one axis makes up at most 52% of their squared length, with each direction of k weighted by its splitting squared. Rashba's pattern makes up 0% of the spins' squared length, with the same weights.", "The remaining notes are on the crystal's structure and ground state.", "Spin–orbit coupling narrows the gap in r²SCAN+rVV10 little, if at all. In our tests on such compounds of Pb, Bi or Po, that gap was typically 20 to 30% narrower than HSE06's, which may itself be too wide."]}, "run_times": {"this_property": ["r²SCAN single point, 2 runs (8 atoms): 12 s (36 k-points) and 36 s (144 k-points) on 4 vCPUs (Intel Xeon).", "r²SCAN single point with band energies, 2 runs (8 atoms, 36 k-points): 16 s (bands at 4 k-points) and 39 s (bands at 55 k-points) on 4 vCPUs (Intel Xeon).", "r²SCAN+SOC single point with band energies (8 atoms, 36 k-points, with a search for the band edges over many further k-points): 20 s on 16 vCPUs (AMD EPYC).", "Together these used 12 vCPU-minutes."]}}